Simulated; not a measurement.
{"formula": "CaLa3Pt8", "space_group": "R3m", "property": "electric field gradients and quadrupole couplings", "method": {"name": "r²SCAN", "program": "dft", "known_error": "These runs use's own PAW data, which differ from the ground state's."}, "notes": ["The gradients are for atoms at rest. Vzz is the tensor's principal value of largest size. A coupling is the size of eQVzz/h, for the isotope's tabulated quadrupole moment Q (Stone, IAEA, INDC(NDS)-0833, 2021). A site's number counts its element's sites in the structure's order.", "Spin–orbit coupling is left out, which can move the gradients at and beside Pt. In our tests it moved some heavy elements' by next to nothing, and Bi's in Bi₂Se₃ by over half."], "caution": "Some of these results are doubtful; see the notes after them.", "structure": {"cell": {"a": 5.502, "c": 26.968}, "sites": [["Ca", "3a", 0, 0, 0], ["La", "3a", 0, 0, 0.1234], ["La", "3a", 0, 0, 0.5025], ["La", "3a", 0, 0, 0.6291], ["Pt", "3a", 0, 0, 0.3142], ["Pt", "3a", 0, 0, 0.8138], ["Pt", "9b", 0.1662, 0.8338, 0.3968], ["Pt", "9b", 0.1664, 0.8336, 0.8976]], "relaxed_in": "r²SCAN", "starting_structure": "a calculated one from the Alexandria database"}, "values": {"sites": {"Ca": {"Vzz_1e21_V_per_m2": -0.19, "asymmetry": 0.0, "isotope": "43Ca", "quadrupole_coupling_size_MHz": 0.189, "highest_NQR_line_MHz": 0.041}, "La1": {"Vzz_1e21_V_per_m2": -0.75, "asymmetry": 0.0, "isotope": "139La", "quadrupole_coupling_size_MHz": 3.73, "highest_NQR_line_MHz": 0.799}, "La2": {"Vzz_1e21_V_per_m2": 0.58, "asymmetry": 0.0, "isotope": "139La", "quadrupole_coupling_size_MHz": 2.87, "highest_NQR_line_MHz": 0.615}, "La3": {"Vzz_1e21_V_per_m2": 1.66, "asymmetry": 0.0, "isotope": "139La", "quadrupole_coupling_size_MHz": 8.27, "highest_NQR_line_MHz": 1.77}, "Pt1": {"Vzz_1e21_V_per_m2": -21.2, "asymmetry": 0.0, "Vzz_axis": "along c"}, "Pt2": {"Vzz_1e21_V_per_m2": -27.1, "asymmetry": 0.0, "Vzz_axis": "along c"}, "Pt3": {"Vzz_1e21_V_per_m2": -24.7, "asymmetry": 0.22, "Vzz_axis": "at 34° to its shortest bond (to Pt)"}, "Pt4": {"Vzz_1e21_V_per_m2": -23.7, "asymmetry": 0.22, "Vzz_axis": "at 35° to its shortest bond (to Pt)"}}}, "ground_state": {"method": "r²SCAN", "program": "dft", "energy_above_hull_meV_per_atom": 2, "magnetic_order": "none"}, "notes_on_the_results": {"notes": ["By Löwdin's projections in the DFT code, Pt2's d orbitals hold 8.97 electrons, and dxy + dx²−y² − (dxz + dyz)/2 − dz² is +0.09, with z along the axis of Vzz; Pt3's d orbitals hold 8.97 electrons, and dxy + dx²−y² − (dxz + dyz)/2 − dz² is +0.10, with z along the axis of Vzz; Pt4's d orbitals hold 8.97 electrons, and dxy + dx²−y² − (dxz + dyz)/2 − dz² is +0.10, with z along the axis of Vzz. These counts move charge from anions to cations, so they compare only between sites with like neighbours, and to about 0.03 electron. A positive imbalance makes Vzz more positive, but uneven p orbitals, which aren't counted, often outweigh it.", "The gradient at Pt1, Pt2, Pt3 and Pt4 is what is left of large parts that cancel.", "At Ca, La1, La2 and La3, a coarser mesh of k-points may change the gradient by up to a quarter, or by 0.04 × 10²¹ V/m² where it is small.", "We haven't compared a gradient at Pt1, Pt2, Pt3 and Pt4 with measurement, so the known error doesn't cover it."]}, "run_times": {"this_property": ["r²SCAN single point with electric field gradients (12 atoms, 864 k-points): 2.3 min on 4 vCPUs (Intel Xeon).", "r²SCAN single point with electric field gradients on a coarser k-mesh as a check (12 atoms, 500 k-points): 2.0 min on 4 vCPUs (Intel Xeon).", "r²SCAN single point (12 atoms, 500 k-points): 66 s on 4 vCPUs (AMD EPYC).", "Together these used 21 vCPU-minutes."]}}